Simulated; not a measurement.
{"formula": "ZnIn2Ga2", "space_group": "P4/mbm", "property": "electric field gradients and quadrupole couplings", "method": {"name": "r²SCAN", "program": "dft", "known_error": "In our tests on 74 crystals, 83 quadrupole couplings of various elements lay typically 10% from the measured ones, and within 25% four times in five, though small ones can be far off."}, "notes": ["The gradients are for atoms at rest. Vzz is the tensor's principal value of largest size. A coupling is the size of eQVzz/h, for the isotope's tabulated quadrupole moment Q (Stone, IAEA, INDC(NDS)-0833, 2021).", "Spin–orbit coupling is left out, which can move the gradients at and beside In. In our tests it moved some heavy elements' by next to nothing, and Bi's in Bi₂Se₃ by over half."], "caution": "Some of these results are doubtful; see the notes after them.", "structure": {"cell": {"a": 6.641, "c": 4.843}, "sites": [["Zn", "2a", 0, 0, 0], ["In", "4h", 0.1772, 0.6772, 0.5], ["Ga", "4g", 0.362, 0.862, 0]], "relaxed_in": "r²SCAN", "starting_structure": "a calculated one from the Alexandria database"}, "values": {"sites": {"Zn": {"Vzz_1e21_V_per_m2": 6.75, "asymmetry": 0.0, "isotope": "67Zn", "quadrupole_coupling_size_MHz": 19.9, "highest_NQR_line_MHz": 5.97}, "In": {"Vzz_1e21_V_per_m2": 4.37, "asymmetry": 0.04, "isotope": "115In", "quadrupole_coupling_size_MHz": 81.6, "highest_NQR_line_MHz": 13.6}, "Ga": {"Vzz_1e21_V_per_m2": 5.1, "asymmetry": 0.1, "Vzz_axis": "along c", "isotope": "69Ga", "quadrupole_coupling_size_MHz": 21.1, "highest_NQR_line_MHz": 10.6}}}, "ground_state": {"method": "r²SCAN", "program": "dft", "energy_above_hull_meV_per_atom": 110, "magnetic_order": "none"}, "notes_on_the_results": {"notes": ["By Löwdin's projections, Ga's p orbital along the axis of Vzz holds 0.65 electrons, and the two across it 0.78 each on average. These counts move charge from anions to cations, so they compare only between sites with like neighbours, and to about 0.03 electron. In our tests an imbalance of under 0.2 electron followed the gradient poorly.", "At Zn and In, a coarser mesh of k-points may change the gradient by up to a quarter, or by 0.04 × 10²¹ V/m² where it is small."]}, "run_times": {"this_property": ["r²SCAN single point with electric field gradients, 2 runs (10 atoms): 11 s (882 k-points) and 18 s (1,782 k-points) on 16 vCPUs (AMD EPYC).", "r²SCAN single point (10 atoms, 432 k-points): 30 s on 4 vCPUs (AMD EPYC).", "Together these used 9.7 vCPU-minutes."]}}